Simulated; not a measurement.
{"formula": "CoNi2", "space_group": "C2/c", "property": "orbital make-up of the electronic states", "method": {"name": "r²SCAN, with Löwdin's projections of the states", "program": "our DFT code", "known_error": "In our tests on 61 crystals, our DFT code and VASP agreed within 0.05 eV on a centre and 1 point on a share nine times in ten, but another choice of orbitals often changes a share by 10 to 60% of itself, and typically moves a centre by 0.1 eV, or by 0.3 for an early metal's d and 0.7 for a metal's p."}, "notes": ["Our DFT code projects the states on free atoms' orbitals, made orthogonal by Löwdin's method, and our own script averages over energy, so counts and shares are approximate.", "A shell's centre is the mean energy of the middle 80% of its filled states, over all its element's atoms, and its marks are the means around their 10% and 90% points. Its count includes its share of the bonds, so a formally empty shell has one too.", "Energies are from the Fermi level, and states are counted down to −12 eV. A shell may have gaps between its marks, so its centre is a mean and needn't be a level. Weight in a distant band can pull a mark far out, and the centre too.", "Densities of states are of both spins, and are converged to about 5%, except beside narrow peaks and in dips. Those at the Fermi level are averaged over about 0.1 eV, so beside a steep edge they take in its tail.", "The rest of the states lies in shells that aren't named, such as most elements' outer s, or in no orbital, as between the atoms. Most metals' empty p shells aren't projected on, so their neighbours' counts and shares take in part of that weight.", "The remaining notes are on the crystal's structure and ground state.", "r²SCAN puts the magnetic metals Cr, Fe and Co too low in energy beside many of their compounds, so one that has been made can seem unstable, most of all where that element is among its competing phases.", "r²SCAN can give a metal moments that are too large, or that the real one lacks, and can choose the wrong order."], "values": {"filled_shells": {"Co 3d": {"electrons_per_atom": 7.7, "centre_eV": -3.05, "lower_mark_eV": -5.1, "upper_mark_eV": -0.9}, "Ni 3d": {"electrons_per_atom": 8.8, "centre_eV": -2.42, "lower_mark_eV": -4.5, "upper_mark_eV": -0.9}}, "states_at_the_fermi_level_per_eV_per_atom": 0.87, "mean_states_per_eV_per_atom_in_ranges_from_the_fermi_level": {"−1.5 to 0 eV": 1.47, "−0.3 to 0 eV": 0.81, "0 to 0.3 eV": 1.0, "0 to 1.5 eV": 0.88}, "shares_at_the_fermi_level_percent": {"Ni 3d": 59, "Co 3d": 31, "the rest": 10}, "states_at_the_fermi_level_per_eV_per_atom_of_its_element": {"Co 3d": 0.8, "Ni 3d": 0.77}}, "structure": {"cell": {"a": 4.229, "b": 7.467, "c": 4.22, "beta": 107.75}, "sites": [["Co", "4e", 0, 0.0822, 0.25], ["Ni", "4e", 0, 0.417, 0.25], ["Ni", "4e", 0, 0.7492, 0.25]], "relaxed_in": "r²SCAN", "starting_structure": "a calculated one from the Alexandria database"}, "ground_state": {"method": "r²SCAN", "program": "our DFT code", "energy_above_hull_meV_per_atom": 17, "magnetic_order": "ferromagnetic"}, "notes_on_the_results": {"notes": ["Within 1.5 eV of the Fermi level the density of states, per eV and atom and averaged over about 0.1 eV, is highest (3.02) at −1.35 eV. Within 1.5 eV of the Fermi level it is lowest (0.33) at the upper end of that range.", "The remaining notes are on the crystal's structure and ground state.", "Another structure of this formula, one from Alexandria in space group Immm, lies 11 meV per atom below the crystal."]}, "run_times": {"this_property": ["Our DFT code, r²SCAN single point with density of states (6 atoms, 900 k-points, 5,776-point k-mesh for the density of states, spin-polarised): 77 s on 16 vCPUs (AMD EPYC)."]}}